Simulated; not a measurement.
{"formula": "BaCoCr2O8", "space_group": "C2/m", "property": "magnetic ordering temperature, exchange couplings and magnons", "method": {"name": "r²SCAN+U (U = 2.3 eV on Co and 1 eV on Cr) fit to collinear orders' energies, with a classical Monte Carlo", "program": "The DFT code and UppASD 6.0.2", "known_error": "On oxides and fluorides with a U it was mostly too low, and came within a quarter of the measured ordering temperature for 7 of 9 in our first test but only 1 of 11 in a second, where it gave 0.1 to 2 times the measured one, and it was far too high for a ferromagnetic iodide."}, "notes": ["These values belong to the calculated collinear order, which may well not be the real one, and another order would have others.", "The couplings are from the energies of collinear orders, with the relaxed crystal held. 10 runs were made, in cells of up to 24 atoms. The k-meshes have 32 to 36 points.", "They are fitted to E = −Σ J e·e over pairs of unit vectors, so a positive J favours parallel spins. There are 5 couplings, out to 9.0 Å, which take in those of longer bonds. The fit has no separate term for one bond within that reach, at 9.04 Å, so its coupling is either missing or taken in by others. They have as many terms as there are energies, so nothing tests the fit.", "The model leaves out anisotropy, which can hold a collinear order against a small gain.", "The Curie–Weiss temperature is much rougher than an ordering temperature, and can have the wrong sign where couplings compete.", "A coupling's neighbours are the number of such pairs that an atom of its first site has, on average.", "With the same couplings, quantum spins S would have mean-field and Curie–Weiss temperatures (S + 1)/S times as large as these classical ones.", "With a U the couplings and magnons may still be too strong. Classical spins order too low, which can hide that in the temperature.", "The remaining notes are on the crystal's structure and ground state.", "In our tests on oxides, the gap in r²SCAN with a U missed measured ones by 0.5 eV on average, and was about as often too wide as too narrow.", "r²SCAN+U can choose the wrong magnetic order, or give one to a crystal that really has none.", "With a U, an order of the d orbitals can distort a crystal far more than it really does."], "caution": "Some of these results are doubtful; see the notes after them.", "structure": {"cell": {"a": 9.372, "b": 5.47, "c": 7.195, "beta": 90.48}, "sites": [["Ba", "2a", 0, 0, 0], ["Co", "2c", 0, 0, 0.5], ["Cr", "4i", 0.3352, 0, 0.2502], ["O", "4i", 0.1702, 0, 0.324], ["O", "4i", 0.3311, 0, 0.0237], ["O", "8j", 0.0802, 0.2526, 0.6807]], "relaxed_in": "r²SCAN+U (U = 2.3 eV on Co and 1 eV on Cr)", "starting_structure": "a calculated one from the Alexandria database"}, "values": {"curie_temperature_K": null, "mean_field_temperature_K": null, "curie_weiss_temperature_K": 6.0, "model_keeps_the_order": false, "magnon_bandwidth_meV": null, "mean_spins_with_what_they_induce_μB": {"Co": 3.0}, "chief_couplings": [{"pair": "Co–Co", "distance_Å": 5.43, "neighbours": 4, "J_meV": 0.38}, {"pair": "Co–Co", "distance_Å": 5.47, "neighbours": 2, "J_meV": 0.02}, {"pair": "Co–Co", "distance_Å": 7.19, "neighbours": 2, "J_meV": -0.01}, {"pair": "Co–Co", "distance_Å": 8.98, "neighbours": 4, "J_meV": 0.0}, {"pair": "Co–Co", "distance_Å": 9.04, "neighbours": 4, "J_meV": 0.0}]}, "ground_state": {"method": "r²SCAN+U", "program": "dft", "energy_above_hull_meV_per_atom": 13, "magnetic_order": "ferromagnetic", "kind_of_order_is_decided_in_this_method": false}, "notes_on_the_results": {"notes": ["All of one atom's couplings add up to: Co +1.54 meV.", "Cooled in UppASD, the model ends in another collinear order, 0.01 meV per spin below this order. That gain is 1.4% of the cooled state's energy. In that state the Co–Co pairs at 7.19 Å that are parallel in this order have a mean cosine of −1.00, and the Co–Co pairs at 9.04 Å that are parallel in this order have a mean cosine of −1.00.", "In a classical Monte Carlo (UppASD) the cooled state orders at 3.1 K, against 6.1 K in mean field. Since that state isn't the collinear order that was calculated, neither of its temperatures is given as a value. In one direction its order has next to no stiffness, since its layers or chains are hardly coupled or since couplings cancel, and a lone layer or chain of such spins never quite orders. So the Monte Carlo's figure is only an estimate: the temperature at which the order spreads across the finite sample that was simulated, or across one of its layers. Whether and where the real crystal orders would depend on its anisotropy and on quantum fluctuations, which are left out.", "The remaining notes are on the crystal's structure and ground state.", "The crystal's structure is within 0.1 Å of space group P-3m1.", "The crystal's relaxation began in space group P-3m1 with 12 atoms in the primitive cell, and didn't keep that symmetry.", "The magnetic order is undecided, since the lowest states are too close to rank with confidence.", "The gap depends on the order: in r²SCAN+U and on the same k-points, another state, with opposed spins and no net moment, has a gap that is 0.08 eV wider."]}, "run_times": {"this_property": ["r²SCAN+U single point, 10 runs (24 atoms, spin-polarised): from 12 s to 24 s (both of those: 32 k-points) on 16 vCPUs (AMD EPYC), summing to 2.7 min.", "UppASD, classical Heisenberg Monte Carlo temperature scan with the model's ground state (1 spin and 8 couplings per cell, supercells of some thousands of spins): 42 s on 16 vCPUs (AMD EPYC).", "Together these used 55 vCPU-minutes."]}}